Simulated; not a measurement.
{"formula": "La6PtS5", "space_group": "C2/m", "property": "relaxed structure and formation energy", "method": {"name": "r²SCAN+rVV10", "program": "dft", "known_error": "On compounds with a large volume per atom in our tests, it missed measured formation enthalpies by 0.06 eV per atom and volumes by 1.7% on average. Its competing phases and elements may have used one too. Put on one zero, their energies agreed within 0.13 meV per atom in nine of ten, but about one magnetic run in fifty ended in another state."}, "notes": ["A learned potential took the relaxation's first steps, and DFT finished it. No distortion of lower symmetry was looked for, except any that an order of spins or orbitals brings, so the crystal may be unstable against one.", "The values with spin–orbit coupling rest on a further run, with no atom moved. All the others leave it out.", "The hull is built from a list of measured and predicted phases of these elements, in the same method. Most of those were relaxed by a learned potential and then loosely by DFT, which in a few left the potential's cell as it was.", "In our tests the cohesive energies of 22 transition metals missed by 0.4 eV per atom on average, and a compound carries its elements' errors in proportion.", "The states at the Fermi level are averaged over about 0.1 eV.", "A label such as La1 counts that element's sites, in the structure's order.", "The formation energy is relative to double hcp La, fcc Pt and orthorhombic S₈.", "Our list of phases has no other structure of this formula, so none was compared."], "structure": {"cell": {"a": 7.247, "b": 12.512, "c": 7.229, "beta": 109.54}, "sites": [["La", "4i", 0.2512, 0, 0.7482], ["La", "8j", 0.2499, 0.3326, 0.7501], ["Pt", "2a", 0, 0, 0], ["S", "2d", 0, 0.5, 0.5], ["S", "4g", 0, 0.3338, 0], ["S", "4h", 0, 0.1683, 0.5]], "relaxed_in": "r²SCAN+rVV10", "before_relaxation": {"source": "a calculated one from the Alexandria database", "space_group": "C2/m", "cell": {"a": 7.258, "b": 12.543, "c": 7.245, "beta": 109.5}, "sites": [["La", "4i", 0.2524, 0, 0.7472], ["La", "8j", 0.2486, 0.3316, 0.7488], ["Pt", "2a", 0, 0, 0], ["S", "2d", 0, 0.5, 0.5], ["S", "4g", 0, 0.3339, 0], ["S", "4h", 0, 0.1676, 0.5]]}}, "values": {"formation_energy_eV_per_atom": -2.24, "energy_above_hull_meV_per_atom": 21, "cohesive_energy_eV_per_atom": 6.15, "band_gap_eV": 0.0, "states_at_fermi_level_per_eV_per_atom": 0.42, "unenhanced_sommerfeld_coefficient_mJ_per_K2_per_mol_of_atoms": 0.99, "density_g_per_cm3": 6.39, "volume_Å3_per_atom": 25.74, "magnetic_order": "none", "formation_energy_with_spin_orbit_eV_per_atom": -2.236, "band_gap_with_spin_orbit_eV": 0.0, "states_at_fermi_level_with_spin_orbit_per_eV_per_atom": 0.46, "dimensions_of_bonding": 3, "is_polar": false, "nearest_neighbours_Å": {"La–S": 2.93, "La–Pt": 2.96}, "neighbours": {"La1": "5 S (1 at 2.94, 2 at 2.95 and 2 at 2.96 Å) and 1 Pt at 2.97 Å", "La2": "5 S (1 at 2.93, 1 at 2.95 and 3 at 2.96 Å) and 1 Pt at 2.96 Å", "Pt": "6 La (4 at 2.96 and 2 at 2.97 Å) [octahedron]", "S1": "6 La (2 at 2.94 and 4 at 2.96 Å)", "S2": "6 La (4 at 2.95 and 2 at 2.96 Å)", "S3": "6 La (2 at 2.93 and 4 at 2.96 Å)"}, "lowest_mixture_of_other_formulas": [{"formula": "LaS", "space_group": "Fm-3m", "share_of_atoms": 0.833, "formation_energy_eV_per_atom": -2.466, "structure_is_from": "the Materials Project"}, {"formula": "LaPt", "space_group": "Cmcm", "share_of_atoms": 0.167, "formation_energy_eV_per_atom": -1.237, "structure_is_from": "the Materials Project"}], "energy_above_that_mixture_meV_per_atom": 21}, "notes_on_the_results": {"notes": ["Through its 5 S, each La shares edges with 8 La, and corners with 9 La (La–S–La 90 to 180°). That count leaves out Pt.", "The relaxed crystal is itself among the listed phases, one from Alexandria.", "No lower state came from starting with parallel or opposed spins. The first, coarse run had moments, which died in the relaxation."]}, "run_times": {"relaxation_and_ground_state": ["The learned potential PET-MAD, first guess at the structure, which DFT may not use (12 atoms): 14 s on 4 vCPUs (AMD EPYC).", "r²SCAN+rVV10 single point (12 atoms, 32 k-points, spin-polarised): 28 s on 4 vCPUs (AMD EPYC).", "r²SCAN+rVV10 single point, 11 runs: from 9 s (12 atoms, 150 k-points, light settings) to 29 s (24 atoms, 75 k-points, spin-polarised, light settings) on 16 vCPUs (AMD EPYC), summing to 3.0 min.", "r²SCAN+rVV10 relaxation (12 atoms, 5×5×5 k-mesh, spin-polarised, 5 steps): 34 s on 16 vCPUs (AMD EPYC).", "r²SCAN+rVV10 single point with band energies (12 atoms, 160 k-points, bands at 241 k-points): 24 s on 16 vCPUs (AMD EPYC).", "r²SCAN+rVV10 single point with density of states (12 atoms, 4×4×4 k-mesh, 8×8×8 k-mesh for the density of states): 19 s on 16 vCPUs (AMD EPYC).", "r²SCAN+rVV10+SOC single point with density of states (12 atoms, 4×4×4 k-mesh, 8×8×8 k-mesh for the density of states): 85 s on 16 vCPUs (AMD EPYC).", "Together these used 95 vCPU-minutes."]}}